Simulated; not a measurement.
{"formula": "MoN2F4", "space_group": "P-1", "property": "relaxed structure and formation energy", "method": {"name": "r²SCAN+U+rVV10 (U = 2.7 eV on Mo)", "program": "dft", "known_error": "On oxides and halides with a U in our tests, it missed measured formation enthalpies by 0.03 eV per atom and volumes by 2% on average; but in 131 F-rich crystals, r²SCAN+rVV10, mostly without a U, made every volume smaller than the measured one, by 6% on average. Its competing phases and elements may have used any of our builds. Put on one zero, their energies agreed within 0.13 meV per atom in nine of ten, but about one magnetic run in fifty ended in another state."}, "notes": ["DFT took every step of the relaxation. No distortion of lower symmetry was looked for, except any that an order of spins or orbitals brings, so the crystal may be unstable against one.", "The hull is built from a list of measured and predicted phases of these elements, in the same method. Most of those were relaxed by a learned potential and then loosely by DFT, which in a few left the potential's cell as it was.", "The energies of the metals with a U, and of O₂, F₂ and Cl₂, each have a shift that is fitted to measured formation enthalpies.", "In our tests on fluorides of Cr and Co, the method favoured the metal's higher valence by about 0.2 eV per metal atom, which bears on the energy above the hull.", "A label such as F1 counts that element's sites, in the structure's order.", "The formation energy is relative to Mo's fitted energy, N₂ molecules and F₂'s fitted energy.", "Our list of phases has no other structure of this formula, so none was compared.", "Its gap is called direct or indirect in the zone of the magnetic cell, which is 4 times as large as the crystal's primitive cell and folds its bands.", "r²SCAN+U+rVV10 can choose the wrong magnetic order, or give one to a crystal that really has none."], "caution": "Some of these results are doubtful; see the notes after them.", "values": {"formation_energy_eV_per_atom": -1.849, "energy_above_hull_meV_per_atom": 70, "band_gap_eV": 1.89, "gap_is_direct": false, "least_direct_gap_eV": 1.93, "density_g_per_cm3": 3.03, "volume_Å3_per_atom": 15.65, "magnetic_order": "antiferromagnetic", "kind_of_order_is_decided_in_this_method": true, "net_moment_μB_per_formula_unit": 0.0, "dimensions_of_bonding": 1, "is_polar": false, "nearest_neighbours_Å": {"N–N": 1.09, "Mo–F": 1.88}, "neighbours": {"Mo": "6 F (2 at 1.88, 2 at 2.00 and 2 at 2.09 Å) [MoF₆ octahedron, uneven bonds, angles 73 to 107°]", "N": "1 N at 1.09 Å", "F1": "1 Mo at 1.88 Å", "F2": "2 Mo at 2.00 and 2.09 Å (107° apart)"}, "shortest_distances_of_other_pairs_Å": {"Mo–Mo": 3.28}, "lowest_mixture_of_other_formulas": [{"formula": "MoF5", "space_group": "C2/m", "share_of_atoms": 0.429, "formation_energy_eV_per_atom": -2.616, "structure_is_from": "the Materials Project"}, {"formula": "MoF3", "space_group": "R-3c", "share_of_atoms": 0.286, "formation_energy_eV_per_atom": -2.793, "structure_is_from": "the Materials Project"}, {"formula": "N2", "share_of_atoms": 0.286}], "energy_above_that_mixture_meV_per_atom": 70}, "structure": {"cell": {"a": 3.276, "b": 4.461, "c": 8.276, "alpha": 114.96, "beta": 91.38, "gamma": 91.27}, "sites": [["Mo", "1a", 0, 0, 0], ["N", "2i", 0.5389, 0.1103, 0.4897], ["F", "2i", -0.0034, 0.7877, 0.1535], ["F", "2i", 0.4999, 0.7358, 0.8681]], "relaxed_in": "r²SCAN+U+rVV10 (U = 2.7 eV on Mo)", "before_relaxation": {"source": "a calculated one from the Alexandria database", "space_group": "P-1", "cell": {"a": 3.343, "b": 4.708, "c": 8.802, "alpha": 103.94, "beta": 94.57, "gamma": 90.75}, "sites": [["Mo", "1a", 0, 0, 0], ["N", "2i", 0.4812, 0.088, 0.4679], ["F", "2i", 0.0189, 0.7494, 0.1424], ["F", "2i", 0.4863, 0.7844, 0.8841]]}}, "notes_on_the_results": {"notes": ["Through its 6 F, Mo shares edges with 2 Mo. That count leaves out N.", "The strongest bonds, judged by their lengths, form chains and separate N₂ groups, and the shortest contact between those is F–F at 2.75 Å. That joins two of one kind of part, and not parts of different kinds.", "Occupations of the d shells' natural orbitals, out of 1 for each spin, with U = 2.7 eV on Mo: Mo, majority 0.98, 0.97, 0.33, 0.27, 0.24 and minority 0.29, 0.22, 0.21, 0.16, 0.09.", "The electrons with a U may settle in several states, and this is the lowest that a search found in this cell.", "A U works against bonds between atoms of Mo or W, and favours moments in their place. In our tests the U stretched the Mo–Mo pairs of four halides 0.6 to 0.7 Å beyond their measured lengths, which r²SCAN alone missed by 0.2 to 0.3. It stretched two other crystals' by 0.2, and left several as they were. In this crystal, atoms of Mo or W have moments, and their polyhedra share edges or faces. Not all such neighbours really bond. But if these do, their moments, their couplings and the gap may be false, and a form with shorter bonds may be more stable.", "The gap in r²SCAN+U+rVV10 may be too narrow, but a U on Mo or W can also open a gap in a crystal that is really a metal."]}, "run_times": {"relaxation_and_ground_state": ["The learned potential PET-MAD, first guess at the structure, which DFT may not use (7 atoms): 12 s on 4 vCPUs (AMD EPYC).", "r²SCAN+U+rVV10 single point, 28 runs: from 5 s (7 atoms, 60 k-points, light settings) to 18 s (7 atoms, 80 k-points, spin-polarised) on 4 vCPUs (AMD EPYC), summing to 4.4 min.", "r²SCAN+U+rVV10 single point, 14 runs (spin-polarised, light settings): from 5 s (7 atoms, 150 k-points) to 10 s (7 atoms, 162 k-points) on 16 vCPUs (AMD EPYC), summing to 1.8 min.", "r²SCAN+U+rVV10 search for the lowest filling of the orbitals, 3 runs (spin-polarised, light settings): from 21 s (14 atoms, 16 k-points) to 69 s (7 atoms, 24 k-points) on 4 vCPUs (AMD EPYC), summing to 2.3 min.", "r²SCAN+U+rVV10 search for the lowest filling of the orbitals (28 atoms, 10 k-points, spin-polarised, light settings): 18 s on 16 vCPUs (AMD EPYC).", "r²SCAN+U+rVV10 relaxation, 19 runs: from 5 s (7 atoms, 80 k-points, spin-polarised, 2 steps) to 76 s (28 atoms, 96 k-points, spin-polarised, 7 steps) on 16 vCPUs (AMD EPYC), summing to 7.9 min.", "r²SCAN+U+rVV10 single point with band energies, 2 runs (28 atoms, 96 k-points, spin-polarised): 32 s (bands at 37 k-points) and 40 s (bands at 94 k-points) on 16 vCPUs (AMD EPYC).", "Together these used 3.5 vCPU-hours."]}}